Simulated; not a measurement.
{"formula": "FrY5Te8", "space_group": "C2/m", "property": "relaxed structure and formation energy", "method": {"name": "r²SCAN+rVV10", "program": "dft", "known_error": "On compounds with a large volume per atom in our tests, it missed measured formation enthalpies by 0.06 eV per atom and volumes by 1.7% on average."}, "notes": ["A learned potential took the relaxation's first steps, and DFT finished it. No distortion of lower symmetry was looked for, except any that an order of spins or orbitals brings, so the crystal may be unstable against one.", "The values with spin–orbit coupling rest on a further run, with no atom moved. All the others leave it out.", "The hull is built from a list of measured and predicted phases of these elements, in the same method. Most of those were relaxed by a learned potential and then loosely by DFT, which in a few left the potential's cell as it was.", "A label such as Y1 counts that element's sites, in the structure's order.", "Our list of phases has no other structure of this formula, so none was compared.", "Nearly all the compounds of Fr from which the hull is built are copies of like elements' compounds, so a missing competing phase is likelier than usual.", "Francium has no stable isotope, so this crystal is radioactive.", "The gap in r²SCAN+rVV10 is typically 20 to 30% too narrow, by our tests.", "With spin–orbit coupling a gap in r²SCAN+rVV10 is usually too narrow, so it needn't be nearer the real one than the gap without."], "values": {"formation_energy_eV_per_atom": -1.679, "energy_above_hull_meV_per_atom": 3, "band_gap_eV": 1.22, "gap_is_direct": false, "least_direct_gap_eV": 1.38, "density_g_per_cm3": 5.45, "volume_Å3_per_atom": 36.71, "magnetic_order": "none", "formation_energy_with_spin_orbit_eV_per_atom": -1.671, "band_gap_with_spin_orbit_eV": 0.96, "least_direct_gap_with_spin_orbit_eV": 1.13, "dimensions_of_bonding": 3, "is_polar": false, "nearest_neighbours_Å": {"Y–Te": 3.0, "Fr–Te": 4.08}, "neighbours": {"Fr": "10 Te (4 at 4.08, 4 at 4.29 and 2 at 4.34 Å)", "Y1 and Y3": "6 Te at 3.01 to 3.18 Å [YTe₆ octahedron, angles 84 to 94°]", "Y2": "6 Te (2 at 3.00, 2 at 3.07 and 2 at 3.20 Å) [YTe₆ octahedron, angles 84 to 98°]", "Te1": "4 Y (2 at 3.06, 1 at 3.07 and 1 at 3.08 Å) and 1 Fr at 4.34 Å", "Te2": "5 Y (1 at 3.07, 2 at 3.18 and 2 at 3.20 Å)", "Te3 and Te4": "3 Y at 3.00 to 3.08 Å and 2 Fr at 4.08 to 4.29 Å"}, "shortest_distances_of_other_pairs_Å": {"Y–Y": 3.94}, "lowest_mixture_of_other_formulas": [{"formula": "FrY3Te5", "space_group": "Pnma", "share_of_atoms": 0.643, "formation_energy_eV_per_atom": -1.68, "structure_is_by_analogy": true}, {"formula": "Y2Te3", "space_group": "Fddd", "share_of_atoms": 0.357, "formation_energy_eV_per_atom": -1.685, "structure_is_from": "the Materials Project"}], "energy_above_that_mixture_meV_per_atom": 3}, "structure": {"cell": {"a": 22.452, "b": 4.38, "c": 10.753, "beta": 103.56}, "sites": [["Fr", "2a", 0, 0, 0], ["Y", "2d", 0, 0.5, 0.5], ["Y", "4i", 0.1561, 0, 0.4692], ["Y", "4i", 0.2037, 0, 0.8459], ["Te", "4i", 0.0752, 0, 0.6637], ["Te", "4i", 0.2661, 0, 0.3444], ["Te", "4i", 0.3354, 0, -0.0022], ["Te", "4i", 0.4158, 0, 0.6886]], "relaxed_in": "r²SCAN+rVV10", "before_relaxation": {"source": "a guess, made by putting other elements into another crystal's structure, with its cell estimated from like compounds, by learned potentials and a fit to DFT's volumes", "space_group": "C2/m", "cell": {"a": 22.684, "b": 4.428, "c": 10.887, "beta": 104.04}, "sites": [["Fr", "2a", 0, 0, 0], ["Y", "2d", 0, 0.5, 0.5], ["Y", "4i", 0.1557, 0, 0.4637], ["Y", "4i", 0.205, 0, 0.8429], ["Te", "4i", 0.0765, 0, 0.6579], ["Te", "4i", 0.2674, 0, 0.348], ["Te", "4i", 0.3348, 0, 0.0045], ["Te", "4i", 0.4171, 0, 0.6905]]}}, "notes_on_the_results": {"notes": ["Through its 6 Te, Y1 shares edges with 6 Y, and corners with 4 Y (Y–Te–Y 132°). Through its 6 Te, Y2 shares a face with 1 Y, edges with 6 Y, and corners with 4 Y (Y–Te–Y 127 to 135°). Through its 6 Te, Y3 shares a face with 1 Y, edges with 4 Y, and corners with 6 Y (Y–Te–Y 127 to 135°). That count leaves out Fr.", "The formation energy is relative to bcc Fr (a calculated form, as the solid has never been made), hcp Y (ferromagnetic in r²SCAN+rVV10, unlike the real metal; the moments lower that metal by about 40 meV per Y atom) and trigonal Te.", "The relaxed crystal is itself among the listed phases, one built by analogy with a form of CsY₅Te₈.", "No moments survive from a start with parallel spins.", "The band gap is indirect, from Γ to the zone-boundary point k = (1, 0, 0). At their nearest, the two edges' k-points lie 0.29 Å⁻¹ apart. The least direct gap lies at a point near k = (0.23, 0, 0.02). Here k is in the reciprocal axes of the conventional cell."]}, "run_times": {"relaxation_and_ground_state": ["The learned potential PET-MAD, first guess at the structure, which DFT may not use (14 atoms): 12 s on 4 vCPUs (AMD EPYC).", "r²SCAN+rVV10 single point (14 atoms, 25 k-points, spin-polarised): 85 s on 16 vCPUs (Intel Xeon).", "r²SCAN+rVV10 single point (14 atoms, 15 k-points): 49 s on 4 vCPUs (Intel Xeon).", "r²SCAN+rVV10 relaxation, 2 runs (14 atoms): 92 s (96 k-points, 3 steps) and 2.2 min (25 k-points, 8 steps) on 16 vCPUs (Intel Xeon).", "r²SCAN+rVV10 single point with band energies, 2 runs (14 atoms, 24 k-points): 20 s (bands at 26 k-points) and 41 s (bands at 60 k-points) on 16 vCPUs (Intel Xeon).", "r²SCAN+rVV10 single point with band energies, 2 runs (14 atoms, 24 k-points, bands at 11 k-points): 58 to 63 s each on 4 vCPUs (Intel Xeon).", "r²SCAN+rVV10+SOC single point with band energies, 2 runs (14 atoms, 15 k-points): 2.1 min (bands at 11 k-points) and 29 min (with a search for the band edges over many further k-points) on 16 vCPUs (Intel Xeon).", "Together these used 10 vCPU-hours."]}}